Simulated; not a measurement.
{"formula": "RbUF5", "space_group": "P2_1/c", "property": "Bader charges", "method": {"name": "r²SCAN+U (U = 1 eV on uranium), with Bader's analysis of the density", "program": "our DFT code", "known_error": "In our tests on over 100 crystals, our DFT code's and VASP's mean charges of an element differed by 0.01 e in the median, and by about 0.3 e at most, in perchlorates, where our DFT code's match a calculation with all the electrons."}, "notes": ["A Bader charge is not an oxidation state: in a salt it's usually smaller, and in an alloy it also counts how the atoms share the space.", "Our own script averages the atoms' charges, and gives any maximum of the density on a bond between two like atoms of a non-metal or metalloid to those atoms.", "The values leave out spin–orbit coupling.", "The remaining notes are on the crystal's structure and ground state.", "The ground state's moments on uranium are the spins alone, without the orbital moments that spin–orbit coupling brings. The real moments on uranium, and their order, may be quite different, or they may vanish.", "In our tests on UO₂, CeO₂ and CeF₃, the gap in r²SCAN+U was about 1 to 3 eV too narrow (against the measured gaps in Chen and Kaltsoyannis, J. Phys. Chem. C 126, 11426, 2022; Lukens et al., Chemical Science, 2023; and Itoh et al., Journal of Luminescence, 2009).", "With spin–orbit coupling a gap in r²SCAN+U is usually too narrow, so it needn't be nearer the real one than the gap without.", "r²SCAN+U can choose the wrong magnetic order, or give one to a crystal that really has none."], "caution": "The crystal's structure or ground state is in some doubt; see the notes after the results.", "structure": {"cell": {"a": 8.174, "b": 13.83, "c": 8.259, "beta": 100.62}, "sites": [["Rb", "4e", 0.2136, 0.0174, 0.3009], ["Rb", "4e", 0.285, 0.0123, 0.7788], ["U", "4e", 0.0634, 0.7496, 0.5606], ["U", "4e", 0.4948, 0.7498, 0.4253], ["F", "4e", 0.0486, 0.5944, 1.0312], ["F", "4e", 0.0285, 0.1078, 0.8956], ["F", "4e", 0.0264, 0.1933, 0.2072], ["F", "4e", 0.2164, 0.6907, 0.8317], ["F", "4e", 0.2191, 0.2216, 0.5074], ["F", "4e", 0.2827, 0.6496, 0.5015], ["F", "4e", 0.3432, 0.6863, 0.1588], ["F", "4e", 0.4054, 0.2046, 0.8052], ["F", "4e", 0.4173, 0.1038, 0.1023], ["F", "4e", 0.4842, 0.0944, 0.5554]], "relaxed_in": "r²SCAN+U (U = 1 eV on uranium)", "starting_structure": "a measured one from the Crystallography Open Database"}, "values": {"mean_charges_e": {"Rb": 0.93, "U": 2.91, "F": -0.77}, "mean_basin_volumes_Å3": {"Rb": 26.0, "U": 15.4, "F": 14.6}}, "ground_state": {"method": "r²SCAN+U", "program": "our DFT code", "energy_above_hull_meV_per_atom": 0, "magnetic_order": "ferromagnetic", "kind_of_order_is_decided_in_this_method": false}, "notes_on_the_results": {"notes": ["The remaining notes are on the crystal's structure and ground state.", "The magnetic order is undecided, since the lowest states are too close to rank with confidence.", "The ground state's band edges weren't searched for again with spin–orbit coupling, so its gap with that may be too wide."]}, "run_times": {"this_property": ["Our DFT code, r²SCAN+U single point with Bader charges (56 atoms, 48 k-points, spin-polarised): 6.3 min on 16 vCPUs (AMD EPYC)."]}}